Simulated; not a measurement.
{"formula": "YMg5Rh", "space_group": "Cmcm", "property": "surface energy and work function", "of": {"face": "(0 1 0)", "termination": "half a plane of Mg, with 2 Mg at 1.00 Å and Y at 1.14 Å beneath it as cut"}, "method": {"name": "r²SCAN on a slab", "program": "dft", "known_error": "In our r²SCAN tests, work functions were 0.2 eV too low on average and up to 0.7 (37 faces of 16 crystals), and five elements' mean surface energies within 21% of measurement; compounds' are untested."}, "notes": ["The surface stress is rough: in our test on one face of a metal, it went from 0.8 to 1.9 N/m with the mesh and the thickness.", "The cut leaves half of one plane on each side, and a face that ends in a whole plane can have very different values.", "The cut breaks 23.1 Mg–Mg (3.11 to 3.20 Å), 16.5 Y–Mg (3.38 to 3.73 Å) and 3.3 Y–Rh (2.95 Å) bonds per nm², for the two new faces together.", "The slab is bare and stoichiometric. A learned potential (PET-OMat) chose its cut and starting positions, from which r²SCAN relaxed it. A reconstruction may have been missed, and no other thickness was tried."], "values": {"surface_energy_J_per_m2": 0.93, "work_function_eV": 3.36, "tensile_surface_stress_averaged_over_directions_N_per_m": 0.9, "outer_atoms_move_out_from_slab_middle_A": {"Mg": -0.09}}, "structure": {"cell": {"a": 4.267, "b": 10.046, "c": 14.2}, "sites": [["Y", "4c", 0, 0.1132, 0.25], ["Mg", "4a", 0, 0, 0], ["Mg", "8f", 0, 0.2953, 0.5758], ["Mg", "8f", 0, 0.4002, 0.1432], ["Rh", "4c", 0, 0.8197, 0.25]], "relaxed_in": "r²SCAN", "starting_structure": "a guess, made by putting other elements into another crystal's structure, and relaxing or resizing it with learned potentials", "slab": {"atoms": 42, "thickness_A": 15.1, "surface_cell": {"a": 4.27, "b": 14.2, "gamma": 90.0}}}, "ground_state": {"method": "r²SCAN", "program": "dft", "energy_above_hull_meV_per_atom": 0, "magnetic_order": "none"}, "notes_on_the_results": {"notes": ["Another cut of this face gives 0.94 J/m², as the mean of its two sides."]}, "run_times": {"this_property": ["The learned potential PET-OMat, first guess at the structure, which DFT may not use (14 atoms): 11 s on 4 vCPUs (Intel Xeon).", "The learned potential PET-OMat, screening and relaxations of candidate slabs, 3 runs (at most 112 atoms): from 35 s (1 face) to 6.5 min (13 faces) on 16 vCPUs, summing to 7.7 min.", "r²SCAN relaxation in a fixed cell, 5 runs (cell with vacuum): from 16 s (14 atoms, 81 k-points, 4 steps) to 63 s (84 atoms, 12 k-points, 5 steps) on 16 vCPUs, summing to 3.5 min.", "r²SCAN single point, 9 runs: from 13 s (14 atoms, 676 k-points) to 70 s (84 atoms, 24 k-points, cell with vacuum) on 16 vCPUs, summing to 5.5 min.", "Together these used 4.5 vCPU-hours.", "These runs were for 5 cuts of its faces together."]}}